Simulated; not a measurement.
{"what": "The least recoil energy that knocks F off a surface, as in sputtering and in the ion step of plasma atomic layer etching", "surface": "a rearranged form of fluorinated wurtzite ZnO(10-10), with F", "kick": "It's given to the F atom, along the outward normal.", "series": "Other records change the material, its ending, the modifier, its coverage, the kicked atoms or the angle.", "method": "Born–Oppenheimer molecular dynamics in plane-wave PAW DFT, with r²SCAN in VASP, a cutoff of 400 eV and no dipole correction. It has Γ alone, Gaussian smearing of 0.08 eV, whose free energy it follows, and the PAW files F, O and Zn.", "search": "The kicked atoms are given one common velocity, and the rest start still, at 0 K. Velocity Verlet moves them on VASP's forces, with no thermostat and a time step that keeps each move under about 0.1 Å. As bonds stretch, the electrons are solved again from spin-polarised starts, and a lower state is taken. A trial near the threshold then goes back to about where that state became the lower. The energy that it still gains is added to the outward motion of the kicked atoms and their ligands. A trial ends once the leading atom has turned back, or has come clear, with whatever it carries, by 2.5 Å more than the covalent radii's sum and at least 4 Å, or by 0.8 Å less once it's over the whole slab and pulled by under 0.2 eV/Å. One that does neither in 1.6 ps or 700 steps, or that nears the slab's next image, counts as not leaving. One that is clear counts as leaving if it has energy to spare. That is its kinetic energy along the normal, less the binding that remains and the numerical drift of the total energy, of which a hot molecule, or one with atoms that weren't kicked, is charged only its rise's share. The binding comes from the slab and the fragment calculated apart, each neutral and as it stands. Kicks are tried until one that takes it off and one that doesn't lie within 6%. That assumes that a stronger kick never does less, which can fail where the atom runs into others or can take them with it. Where that seemed likely, a weaker kick was tried too.", "limits": "This is one site and one direction, and counts only the first flight. What leaves is taken to be neutral, and the electrons stay in their lowest state that was found. Their total spin is free to change, which a real flight may be too quick for, and would then cost more. There are no vibrations, which would spread the threshold, and no spin–orbit coupling, which would lower it for a heavy open-shell atom. It isn't the ion energy at which sputtering begins, since an ion passes on only part of its energy, and that has to be turned outwards.", "check_against_measurements": "Three thresholds in r²SCAN were checked against electron-beam damage. A threshold's largest part is the energy to free an atom, which was checked by 24 elements' cohesive energies, without zero-point or spin–orbit terms. In r²SCAN those are a mean of 0.36 eV (6%) off, and the differences between elements 0.51 eV (25%), of which 94% have the right sign. The three thresholds meet the marks that were set beforehand, and those differences miss theirs, of 20%. Neither check has a surface of this sort, so it's unchecked.", "slab": "Zn₆₄F₃₂O₄₈, over 134 Å². The slab was cut from the bulk crystal, with 4 bilayers, of which the lowest 2 are held. Some of the top layer's O were each exchanged for two F, at places that were sought with the learned potential PET-MAD and ranked in r²SCAN+rVV10. That layer is an oxyfluoride, with about a quarter of the F below the surface. Its back has the same ending, which is held too. All that, and any count in its name, describes the surface as it was first made. A further search with nothing added, on learned potentials and then in DFT, found a rearranged form, which is the start here. Its energy against the first, in eV a cell, is -0.33 in r²SCAN+rVV10, +0.17 in RPBE and -0.14 in rev-vdW-DF2. Back bonds broken: 8 Zn–F and 6 Zn–O. New ones: 7 Zn–O and 8 Zn–F. A real surface needn't have this form. Its lattice is r²SCAN+rVV10's, from our DFT code. Its free atoms were relaxed in r²SCAN in VASP, to a largest force of 0.04 eV/Å.", "threshold_in_r²SCAN": {"eV": 7.05, "between_eV": [6.861, 7.238], "found": "where the spare energy vanishes, by interpolation", "the_F_leaves_just_above_it_as": "F", "ratio_to_the_frozen_removal_energy": 1.13}, "the_kicked_atoms": {"about": "In r²SCAN, before the kick. Bonds are judged by distance, up to 1.25 times the covalent radii's sum, but none is counted between a compound's cations, and only one for an H on a non-metal. Bader's charges scatter by about 0.1 e between like atoms.", "kicked_mass_Da": 19.0, "depth_of_the_F_under_the_highest_atom_Å": 1.93, "bonds_to_the_rest_Å": {"F–Zn": [2.03, 2.08, 2.09]}, "Bader_charges_e": {"the_kicked_F": -0.78, "mean_of_the_atoms_that_hold_it": {"Zn": 1.35}}, "the_slab's_gap_on_these_k_points_eV": 1.81}, "frozen_removal_energy": {"about": "The energy to take the kicked atoms far away with every atom frozen, theirs and the slab's, as single points on the r²SCAN structure. The slab and the free atoms are each neutral, and each the lowest that a few starting spins led to. The other methods start from r²SCAN's electronic states, and only rVV10 has long-range dispersion. Nothing relaxes, so it's more than a desorption energy.", "eV": {"r²SCAN": 6.25, "r²SCAN+rVV10": 6.33, "PBEsol": 6.2, "RPBE": 5.52, "HSE06": 6.08}, "the_methods": "agree that it costs energy", "spread_eV": 0.8, "spread_%_of_r²SCAN's": 12.9, "moments_in_r²SCAN_μB": {"free F": 1, "the slab that is left": 1.0}}, "trials_in_r²SCAN": [{"kick_eV": 6.861, "outcome": "F comes clear, but would fall back", "after_fs": 130, "steps_calculated": 60, "highest_rise_Å": 4.61, "kinetic_energy_along_the_normal_eV": 0.2, "binding_that_remains_eV": 0.49, "spare_eV": -0.34, "gained_by_changes_of_spin_state_eV": 0.04, "drift_of_the_total_energy_%_of_the_kick": 0.7}, {"kick_eV": 7.238, "outcome": "F leaves", "after_fs": 88, "steps_calculated": 50, "highest_rise_Å": 4.22, "kinetic_energy_along_the_normal_eV": 0.73, "binding_that_remains_eV": 0.37, "spare_eV": 0.32, "gained_by_changes_of_spin_state_eV": 0.02, "drift_of_the_total_energy_%_of_the_kick": 0.6}, {"kick_eV": 9.054, "outcome": "F leaves", "after_fs": 66, "steps_calculated": 52, "highest_rise_Å": 4.46, "kinetic_energy_along_the_normal_eV": 2.64, "binding_that_remains_eV": 0.34, "spare_eV": 2.28, "gained_by_changes_of_spin_state_eV": 0.03, "drift_of_the_total_energy_%_of_the_kick": 0.3}], "the_slowest_flight_that_left": {"about": "In r²SCAN, after the kick of 7.238 eV. The rise, the kinetic energy and the pull are along the normal, for the centre of mass of the kicked atoms with any ligands that hung on them, less any that have broken away. Their moment is that within the PAW spheres, which hold only part of it.", "columns": ["fs", "rise_Å", "kinetic_energy_eV", "the_cell's_potential_energy_eV", "pull_back_eV_per_Å", "moment_μB"], "rows": [[6.35, 0.54, 6.8, 0.46, 1.56, 0.0], [13.07, 1.07, 5.66, 1.59, 2.57, 0.0], [19.28, 1.52, 4.46, 2.74, 2.72, 0.0], [27.92, 2.05, 3.09, 4.02, 2.35, 0.0], [38.43, 2.58, 1.99, 5.05, 1.8, 0.0], [49.03, 3.02, 1.43, 5.58, 1.04, 0.42], [64.09, 3.54, 1.0, 5.94, 0.64, 0.52], [81.53, 4.06, 0.77, 6.21, 0.25, 0.59]], "hardest_pull_eV_per_Å": 2.74, "at_a_rise_of_Å": 1.34, "as_F_comes_clear": {"angle_from_the_normal_deg": 14, "kinetic_energy_of_its_sideways_motion_eV": 0.05, "kinetic_energy_of_the_slab_eV": 0.24, "largest_move_of_an_atom_of_the_slab_Å": 0.34}}, "least_energy_of_a_particle_that_could_give_the_kick": {"about": "By the kinematics of one elastic head-on collision, from the r²SCAN threshold. They hold only for one direct hit from behind the atom, as by an electron that has crossed a thin foil, and aren't thresholds for a plasma's ions.", "an_ion_eV": {"He": 12.3, "Ne": 7.06, "Ar": 8.07, "Kr": 11.7, "Xe": 16.0}, "an_electron_keV": 57.8}, "tests_of_the_method": {"The frozen removal energy in r²SCAN on a shifted 2×2 mesh": {"eV": 6.38, "difference_eV": 0.12, "difference_%": 2.0}}, "structure": {"about": "In Å, with atoms counted from 0.", "cell": [[12.903, 0.0, 0.0], [0.0, 10.392, 0.0], [0.0, 0.0, 26.8]], "symbols": ["F", "F", "F", "F", "F", "F", "F", "F", "Zn", "Zn", "Zn", "Zn", "Zn", "Zn", "Zn", "Zn", "O", "O", "O", "O", "F", "F", "F", "F", "O", "O", "O", "O", "Zn", "Zn", "Zn", "Zn", "Zn", "Zn", "Zn", "Zn", "F", "F", "F", "F", "Zn", "Zn", "Zn", "Zn", "O", "O", "O", "O", "O", "O", "O", "O", "Zn", "Zn", "Zn", "Zn", "Zn", "Zn", "Zn", "Zn", "Zn", "Zn", "Zn", "Zn", "O", "O", "O", "O", "O", "O", "O", "O", "O", "O", "O", "O", "O", "O", "O", "O", "Zn", "Zn", "Zn", "Zn", "Zn", "Zn", "Zn", "Zn", "Zn", "Zn", "Zn", "Zn", "O", "O", "O", "O", "O", "O", "O", "O", "Zn", "Zn", "Zn", "Zn", "F", "F", "F", "Zn", "Zn", "Zn", "Zn", "Zn", "Zn", "Zn", "Zn", "O", "O", "Zn", "Zn", "Zn", "Zn", "Zn", "Zn", "Zn", "Zn", "O", "F", "F", "F", "F", "F", "F", "O", "F", "O", "F", "O", "F", "F", "F", "O", "F", "F", "O"], "positions": [[0.228, 5.084, 2.0], [0.231, 10.291, 2.0], [6.679, 10.28, 2.001], [6.679, 5.086, 2.002], [3.348, 4.795, 2.56], [3.35, 9.99, 2.565], [9.8, 4.792, 2.568], [9.803, 9.985, 2.575], [11.598, 0.092, 3.164], [5.142, 5.278, 3.165], [5.143, 0.086, 3.165], [11.596, 5.282, 3.166], [1.609, 5.006, 3.352], [1.609, 10.204, 3.354], [8.059, 5.004, 3.354], [8.057, 10.197, 3.355], [4.894, 1.881, 3.752], [11.345, 1.885, 3.753], [4.891, 7.072, 3.755], [11.343, 7.074, 3.755], [8.106, 1.809, 3.923], [8.105, 7.008, 3.924], [1.655, 7.01, 3.924], [1.657, 1.815, 3.924], [0.065, 9.74, 4.562], [6.515, 4.541, 4.564], [6.512, 9.736, 4.564], [0.067, 4.546, 4.565], [12.815, 7.821, 4.645], [6.362, 7.818, 4.645], [6.365, 2.623, 4.646], [12.816, 2.628, 4.646], [3.392, 7.582, 4.68], [9.842, 7.583, 4.68], [9.843, 2.387, 4.68], [3.394, 2.386, 4.68], [2.96, 4.326, 4.984], [2.952, 9.521, 4.988], [9.396, 4.321, 4.989], [9.393, 9.515, 4.994], [0.011, 10.362, 6.412], [6.464, 5.165, 6.413], [6.462, 10.361, 6.413], [0.012, 5.168, 6.414], [0.014, 1.943, 6.505], [0.015, 7.14, 6.506], [6.466, 7.138, 6.506], [6.466, 1.941, 6.506], [9.68, 1.92, 6.573], [3.229, 1.921, 6.574], [3.228, 7.118, 6.574], [9.68, 7.115, 6.574], [3.212, 5.186, 6.766], [9.664, 5.185, 6.766], [3.213, 10.382, 6.767], [9.664, 10.382, 6.767], [1.595, 2.583, 7.441], [8.047, 7.78, 7.441], [8.046, 2.583, 7.441], [1.595, 7.781, 7.441], [11.326, 7.766, 7.447], [4.876, 7.765, 7.447], [4.875, 2.57, 7.447], [11.327, 2.569, 7.447], [11.336, 4.541, 7.481], [11.336, 9.738, 7.481], [4.884, 4.542, 7.481], [4.884, 9.737, 7.481], [1.552, 4.545, 7.519], [1.551, 9.742, 7.519], [8.002, 4.544, 7.52], [8.002, 9.741, 7.52], [8.008, 1.959, 9.364], [8.039, 7.165, 9.313], [1.623, 7.173, 9.37], [1.573, 1.948, 9.325], [4.833, 7.181, 9.369], [4.801, 1.895, 9.289], [11.303, 7.165, 9.316], [11.339, 1.948, 9.303], [11.297, 10.384, 9.358], [4.845, 10.299, 9.396], [11.309, 5.191, 9.338], [4.916, 5.208, 9.359], [1.61, 5.198, 9.371], [8.04, 5.191, 9.406], [7.971, 10.375, 9.393], [1.602, 10.371, 9.398], [9.668, 7.86, 10.129], [3.227, 7.73, 10.398], [9.679, 2.581, 10.117], [3.215, 2.616, 10.139], [9.698, 4.523, 10.24], [3.25, 4.572, 10.286], [3.206, 9.713, 10.325], [9.653, 9.807, 10.306], [6.437, 9.776, 10.42], [0.008, 4.47, 10.222], [6.452, 4.491, 10.318], [-0.023, 9.773, 10.357], [0.0, 2.496, 10.408], [6.466, 7.787, 10.373], [6.371, 2.56, 10.279], [-0.008, 7.793, 10.314], [9.629, 6.955, 11.88], [10.309, 1.947, 11.898], [2.822, 1.758, 11.928], [3.426, 10.256, 12.199], [9.684, 4.893, 12.175], [9.577, 10.438, 12.183], [3.419, 5.194, 12.159], [12.801, 0.087, 12.172], [6.444, -0.052, 12.373], [6.452, 5.029, 12.273], [12.879, 5.116, 12.012], [0.045, 2.0, 12.331], [-0.064, 7.07, 12.108], [7.99, 7.27, 13.503], [8.162, 2.787, 13.881], [1.507, 7.582, 13.177], [1.525, 2.472, 13.553], [11.564, 2.881, 13.633], [5.056, 7.717, 13.25], [4.854, 2.762, 13.759], [11.485, 6.854, 13.645], [6.536, 6.995, 12.115], [5.521, 1.858, 11.975], [6.4, 7.35, 14.666], [6.486, 2.164, 14.6], [7.961, 1.284, 12.43], [9.91, 2.291, 14.488], [8.158, 9.241, 12.957], [11.355, 4.801, 13.143], [11.207, 9.734, 12.991], [4.881, 9.634, 13.163], [3.181, 2.124, 14.456], [3.221, 7.162, 12.373], [13.156, 7.325, 14.639], [1.668, 4.439, 12.887], [9.734, 7.126, 14.387], [8.098, 4.497, 13.096], [1.579, 9.652, 12.957], [0.146, 2.753, 14.89], [4.837, 4.522, 13.15]], "held_atoms": [0, 1, 2, 3, 4, 5, 6, 7, 8, 9, 10, 11, 12, 13, 14, 15, 16, 17, 18, 19, 20, 21, 22, 23, 24, 25, 26, 27, 28, 29, 30, 31, 32, 33, 34, 35, 36, 37, 38, 39, 40, 41, 42, 43, 44, 45, 46, 47, 48, 49, 50, 51, 52, 53, 54, 55, 56, 57, 58, 59, 60, 61, 62, 63, 64, 65, 66, 67, 68, 69, 70, 71], "kicked_atoms": [141], "direction_of_the_kick": [0, 0, 1], "moves_of_over_0.2_Å_by_the_end_of_the_trial_at_7.238_eV": {"Zn 119": [-0.01, 0.11, 0.3], "F 137": [0.04, -0.3, 0.16], "F 141": [0.12, -0.36, 4.22]}}, "run_times": ["r²SCAN relaxation in VASP (144 atoms): 1,001 s on 32 vCPUs (Intel Xeon).", "single point in VASP (r²SCAN), 7 runs (143 to 144 atoms): 192 to 2,075 s each on 32 vCPUs (AMD EPYC, Intel Xeon).", "single points of a free atom or molecule in VASP, in several spin states (r²SCAN) (1 atoms): 45 s on 16 vCPUs (AMD EPYC).", "a leg of a r²SCAN trajectory in VASP, 12 runs (144 atoms): 2,557 to 12,619 s each on 32 vCPUs (AMD EPYC, Intel Xeon).", "single points in VASP (r²SCAN, r²SCAN+rVV10, PBEsol, RPBE), 2 runs (143 to 144 atoms): 382 to 686 s each on 32 vCPUs (AMD EPYC).", "single points of a free atom or molecule in VASP, in several spin states (r²SCAN, r²SCAN+rVV10, PBEsol, RPBE) (1 atoms): 59 s on 16 vCPUs (AMD EPYC).", "r²SCAN single point in VASP, with Bader's charges by critic2 (144 atoms): 342 s on 32 vCPUs (AMD EPYC).", "single points in VASP (r²SCAN, HSE06), 2 runs (143 to 144 atoms): 1,824 to 4,081 s each on 32 vCPUs (AMD EPYC).", "single points of a free atom or molecule in VASP, in several spin states (r²SCAN, HSE06) (1 atoms): 47 s on 16 vCPUs (AMD EPYC)."]}